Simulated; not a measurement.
{"formula": "AgGe2AsSe6", "space_group": "C2/c", "property": "Bader charges", "method": {"name": "r²SCAN+rVV10, with Bader's analysis of the density", "program": "our DFT code", "known_error": "In our tests on over 100 crystals, our DFT code's and VASP's mean charges of an element differed by 0.01 e in the median, and by about 0.3 e at most, in perchlorates, where our DFT code's match a calculation with all the electrons."}, "notes": ["Sites are numbered by element in the order of the structure's list, and are given only where an element's atoms differ by 0.05 e or more.", "A Bader charge is not an oxidation state: in a salt it's usually smaller, and in an alloy it also counts how the atoms share the space.", "Our own script averages the atoms' charges, and gives any maximum of the density on a bond between two like atoms of a non-metal or metalloid to those atoms.", "The remaining notes are on the crystal's structure and ground state.", "r²SCAN+rVV10 puts Cu's and Ag's filled d levels too high, so such a compound's gap is typically 0.6 to 1.1 eV too narrow, and can close."], "structure": {"cell": {"a": 13.282, "b": 11.132, "c": 7.189, "beta": 109.14}, "sites": [["Ag", "4e", 0, 0.2209, 0.25], ["Ge", "8f", 0.2155, 0.4075, 0.1955], ["As", "4e", 0, 0.7659, 0.25], ["Se", "8f", 0.0993, 0.0924, 0.6168], ["Se", "8f", 0.1344, 0.4442, 0.448], ["Se", "8f", 0.1524, 0.2099, 0.1102]], "relaxed_in": "r²SCAN+rVV10", "starting_structure": "a calculated one from the Alexandria database"}, "values": {"mean_charges_e": {"Ag": 0.36, "Ge": 0.98, "As": 0.63, "Se": -0.49}, "charges_of_unlike_sites_e": {"Se1": -0.43, "Se2": -0.54, "Se3": -0.5}, "mean_basin_volumes_Å3": {"Ag": 20.1, "Ge": 15.9, "As": 22.3, "Se": 29.5}}, "ground_state": {"method": "r²SCAN+rVV10", "program": "our DFT code", "energy_above_hull_meV_per_atom": 71, "magnetic_order": "none"}, "run_times": {"this_property": ["Our DFT code, r²SCAN+rVV10 single point with Bader charges (20 atoms, 90 k-points): 31 s on 16 vCPUs (AMD EPYC)."]}}